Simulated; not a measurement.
{"material": "amorphous La₆₁Al₃₉ oxynitride with 15% N", "nominal_atomic_percent": {"Al": 16.28, "La": 25.47, "N": 8.74, "O": 49.51}, "how_its_cells_were_made": "The learned potential PET-MAD-S 1.6 cooled 6 melts of about 103 atoms (starting temperature 3700 to 4100 K) at 81 to 90 K/ps, with its pressure corrected to DFT's, to 45% of their starting temperature, and then to 300 K in a few ps. VASP, in r²SCAN+rVV10 without spin, then relaxed each glass's atoms and volume at 0 K. Springs kept the hot anions from pairing. So fast a quench leaves more disorder than a real glass has, and the composition may really crystallise or unmix.", "cells": 6, "density": {"method": "The volume that VASP's r²SCAN+rVV10 gave after the learned potential's quench.", "known_error": "It was 4% from the measured density (root mean square) in 45 oxide glasses and dense films.", "g_per_cm3": 5.33}, "thermal_conductivity": {"method": "Calculated by the harmonic theory of Allen and Feldman, in r²SCAN+rVV10 without spin, by our plane-wave PAW DFT code. That relaxed each cell's atoms again at its volume, to 0.003 eV/Å, and found its force constants by perturbation theory, at 500 eV and Γ. They were interpolated to 4×4×4 wavevectors, with the long-ranged forces of the Born charges. A mode's diffusivity sums its couplings to the others by the heat flux, and we gave that sum's delta function a Gaussian's standard deviation of 0.95 to 0.98 meV, which is four spacings of the lower half of the modes. The modes have Bose–Einstein statistics, and the structure is frozen at every temperature. Anharmonicity, the long free paths of sound waves, any electrons' heat and a film's interfaces are left out.", "known_error": "It usually reads low, and it failed its check on films. For about 55 bulk oxide glasses at room temperature, it gave a median 0.8 of the measured value, and 0.65 to 1.1 for eight in ten. About a quarter of those were measured as diffusivities, which we multiplied by our own heat capacities. For 19 oxide and nitride films the median was 0.8 too, but that range was 0.5 to 1.6, and it predicted the changes between one laboratory's films no better than assuming none. In–Zn and In–Ga–Zn oxides read 0.45 to 0.75, and no oxide of Hf or Zr could be checked. Other temperatures are nearly unchecked, and the cold values can be much lower still, as Si₃N₄'s was at 100 K.", "numerical_tests": "In tests on three to fourteen oxide cells each, other k-points, a higher cutoff or HSE06 moved the value at 300 K by under 2%. Twice the atoms moved Al₂O₃'s by 2%, and SiO₂'s by −1 ± 8%. VASP's force constants, with our own sum, agreed within 3% in two cells.", "cautions": ["Some of these results are doubtful; see the notes after them."], "at_300_k_w_per_m_k": 0.75, "its_standard_error_over_the_cells": 0.01, "by_cell_at_300_k_w_per_m_k": {"1": 0.713, "2": 0.742, "3": 0.746, "4": 0.779, "5": 0.781, "6": 0.739}, "thermal_diffusivity_at_300_k_mm2_per_s": 0.357, "by_temperature_w_per_m_k": {"100 K": 0.391, "150 K": 0.535, "200 K": 0.635, "250 K": 0.703, "300 K": 0.75, "400 K": 0.807, "500 K": 0.839, "600 K": 0.857}, "notes_on_the_results": {"cautions": ["In cell 4, some interpolated modes away from Γ are imaginary, and are left out."]}}, "minimum_thermal_conductivity": {"method": "Cahill and Pohl's formula, for comparison, with the speeds of sound from Voigt's averages of VASP's r²SCAN+rVV10 elastic constants. For those a learned potential proposed how the ions follow a strain.", "known_error": "For about 75 oxides and nitrides, the value at 300 K was a median 1.0 times the measured one, and 0.7 to 1.6 for eight in ten. Such cells' Young's moduli average about a fifth under the measured ones, so the speeds are probably a tenth low.", "longitudinal_and_transverse_speeds_km_per_s": [5.03, 2.58], "at_300_k_w_per_m_k": 0.83, "at_high_temperature_w_per_m_k": 0.92}, "thermodynamics": {"method": "Our harmonic sums over the same r²SCAN+rVV10 modes of our DFT code, at constant volume.", "known_error": "They weren't checked against measurements. They leave out anharmonicity, expansion, the glass transition and the configurational entropy.", "heat_capacity_j_per_g_k": {"100 K": 0.181, "150 K": 0.26, "200 K": 0.319, "250 K": 0.362, "300 K": 0.394, "400 K": 0.435, "500 K": 0.458, "600 K": 0.473}, "vibrational_entropy_at_300_k_j_per_k_and_mole_of_atoms": 22.0, "zero_point_energy_mev_per_atom": 64.7}, "vibrations": {"method": "Our sums over the same harmonic r²SCAN+rVV10 modes and Allen–Feldman diffusivities of our DFT code, with the cells pooled. A participation ratio is 1 where all atoms share a mode's energy equally.", "known_error": "They weren't checked against measurements. In four cells of various glasses, VASP's wavenumbers agreed within about 5 cm⁻¹ (root mean square). So small a cell describes the lowest band poorly, and overstates a localised mode's participation ratio.", "columns": ["per cent of the modes", "their mean diffusivity in mm²/s", "per cent of the conductivity at 300 K", "their mean participation ratio at Γ", "per cent of the infrared intensity at Γ, by the Born charges of every cell"], "by_wavenumber_per_cm": {"0 to 50": [2.7, 0.692, 6.8, 0.16, 0.4], "50 to 100": [9.7, 0.464, 16.2, 0.22, 1.9], "100 to 150": [10.6, 0.394, 14.8, 0.27, 4.2], "150 to 200": [9.3, 0.325, 10.4, 0.38, 8.5], "200 to 250": [8.6, 0.301, 8.6, 0.4, 11.4], "250 to 300": [8.4, 0.328, 8.7, 0.37, 9.4], "300 to 350": [8.2, 0.363, 8.8, 0.36, 9.5], "350 to 400": [7.2, 0.398, 8.0, 0.38, 8.6], "400 to 450": [6.0, 0.397, 6.2, 0.38, 6.9], "450 to 500": [4.8, 0.395, 4.5, 0.35, 4.3], "500 to 550": [4.2, 0.265, 2.4, 0.28, 2.8], "550 to 600": [2.8, 0.167, 0.9, 0.2, 2.9], "600 to 650": [3.0, 0.125, 0.7, 0.14, 4.5], "650 to 700": [3.3, 0.131, 0.7, 0.14, 5.6], "700 to 750": [4.1, 0.18, 1.1, 0.16, 8.8], "750 to 800": [3.4, 0.192, 0.8, 0.12, 5.2], "800 to 850": [2.0, 0.147, 0.3, 0.08, 2.7], "850 to 900": [1.0, 0.073, 0.1, 0.04, 1.5], "900 to 950": [0.5, 0.023, 0.0, 0.02, 0.7], "950 to 1000": [0.1, 0.017, 0.0, 0.02, 0.1]}}, "dielectric_response": {"method": "Perturbation theory in r²SCAN+rVV10 by our DFT code, on a shifted 2×2×2 mesh, with the ions' part from the harmonic modes at Γ. One soft mode can dominate that part in a cell, so these are medians over every cell.", "known_error": "These weren't themselves checked against measurements. In 356 oxide cells both constants were a median 2% above those of a method in VASP, whose static constant erred by about 25% against measured oxides. That one was 1.6 to 1.8 times too high for five of nine films with much La or Zr, and only 0.4 to 0.6 of the four highest measured constants, those of Nb₂O₅, SrTa₂O₆, LaLuO₃ and a bismuth borate.", "electronic_dielectric_constant": 4.14, "static_dielectric_constant": 22.6, "mean_born_charges_e": {"Al": 2.57, "La": 3.99, "N": -2.81, "O": -2.4}}, "run_times": ["r²SCAN+rVV10 relaxation, perturbation theory with a field and Allen–Feldman sums in our DFT code, 6 runs (103 atoms): 480 to 783 s each on 16 vCPUs (AMD EPYC)."]}